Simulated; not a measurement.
{"formula": "Na5Ga3F14", "space_group": "P2_1/c", "property": "orbital make-up of the electronic states", "method": {"name": "r²SCAN, with Löwdin's projections of the states", "program": "our DFT code", "known_error": "In our tests on 61 crystals, our DFT code and VASP agreed within 0.05 eV on a centre and 1 point on a share nine times in ten, but another choice of orbitals often changes a share by 10 to 60% of itself, and typically moves a centre by 0.1 eV, or by 0.3 for an early metal's d and 0.7 for a metal's p."}, "notes": ["Our DFT code projects the states on free atoms' orbitals, made orthogonal by Löwdin's method, and our own script averages over energy, so counts and shares are approximate.", "A shell's centre is the mean energy of the middle 80% of its filled states, over all its element's atoms, and its marks are the means around their 10% and 90% points. Its count includes its share of the bonds, so a formally empty shell has one too.", "What a shell has below the lowest energy that is counted, as in the 2s bands of N, O and F, is left out, so its count can be short.", "Energies are from the valence-band top, and states are counted down to −12 eV, or −17 for Ga 4s. A shell may have gaps between its marks, so its centre is a mean and needn't be a level. Weight in a distant band can pull a mark far out, and the centre too.", "The shares of the highest filled and the lowest empty state are means over any states that are degenerate with them. Those within 0.3 eV can differ, since a flatter band nearby can outweigh that state.", "The remaining notes are on the crystal's structure and ground state.", "The gap of a halide in r²SCAN is typically 25 to 35% too narrow, by our tests."], "caution": "Some of these results are doubtful; see the notes after them.", "values": {"filled_shells": {"Ga 4s": {"electrons_per_atom": 0.4, "centre_eV": -5.08, "lower_mark_eV": -5.9, "upper_mark_eV": -3.1}, "Ga 4p": {"electrons_per_atom": 0.6, "centre_eV": -3.02, "lower_mark_eV": -4.7, "upper_mark_eV": -1.6}, "F 2p": {"electrons_per_atom": 5.7, "centre_eV": -1.45, "lower_mark_eV": -3.7, "upper_mark_eV": -0.4}}, "shares_within_0.3_eV_of_the_valence_band_top_percent": {"F 2p": 99, "the rest": 1}, "shares_within_0.3_eV_of_the_conduction_band_bottom_percent": {"Ga 4s": 27, "F 2p": 8, "Ga 4p": 1, "the rest": 65}, "shares_of_the_highest_filled_state_percent": {"F 2p": 100}, "shares_of_the_lowest_empty_state_percent": {"Ga 4s": 26, "F 2p": 6, "the rest": 69}}, "structure": {"cell": {"a": 7.251, "b": 7.177, "c": 12.553, "beta": 124.73}, "sites": [["Na", "2a", 0, 0, 0], ["Na", "4e", 0.0071, 0.2327, 0.7354], ["Na", "4e", 0.4915, 0.691, 0.2498], ["Ga", "2b", 0.5, 0, 0], ["Ga", "2c", 0, 0, 0.5], ["Ga", "2d", 0.5, 0, 0.5], ["F", "4e", 0.105, 0.6564, 0.1426], ["F", "4e", 0.145, 0.2082, 0.6077], ["F", "4e", 0.1855, 0.501, 0.385], ["F", "4e", 0.2587, 0.5789, 0.0064], ["F", "4e", 0.3025, 0.053, 0.3252], ["F", "4e", 0.4589, 0.5671, 0.6296], ["F", "4e", 0.4865, 0.2469, 0.5505]], "relaxed_in": "r²SCAN", "starting_structure": "a measured one from the Crystallography Open Database"}, "ground_state": {"method": "r²SCAN", "program": "our DFT code", "energy_above_hull_meV_per_atom": 2, "magnetic_order": "none"}, "notes_on_the_results": {"notes": ["The rest of the states lies in shells that aren't named, such as most elements' outer s, or in no orbital, as between the atoms. At the conduction-band bottom it is so large that the named shells are a poor description. Most metals' empty p shells aren't projected on, so their neighbours' counts and shares take in part of that weight."]}, "run_times": {"this_property": ["Our DFT code, r²SCAN single point with density of states (44 atoms, 48 k-points, 384-point k-mesh for the density of states): 2.3 min on 16 vCPUs (AMD EPYC)."]}}